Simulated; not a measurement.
{"formula": "Mg2RuGe2", "space_group": "C2/m", "property": "plasma frequency and Fermi velocity", "method": {"name": "r²SCAN", "program": "The DFT code and BoltzTraP2 26.3.1", "known_error": "In our tests on 28 metals, its plasma frequencies missed the measured ones by 13% in the median and were mostly too high, most of all in the magnets Fe and FeSn, at 1.7 and 2.6 times the measured."}, "notes": ["BoltzTraP2 interpolated the bands from 2482 irreducible k-points. The sums over the Fermi surface are at 300 K, without spin–orbit coupling. The plasma frequency is Drude's, unscreened. All electrons are taken to have one mean free path λ, which isn't calculated. Correlations that make electrons heavier are left out."], "values": {"plasma_frequency_eV": 3.42, "rms_fermi_velocity_1e5_m_per_s": 4.45, "resistivity_times_mean_free_path_1e-16_ohm_m2": 19.8, "lowest_plasma_frequency_eV": 2.9, "highest_plasma_frequency_eV": 3.89, "resistivity_times_mean_free_path_along_best_axis_1e-16_ohm_m2": 15.3, "resistivity_times_mean_free_path_along_worst_axis_1e-16_ohm_m2": 26.7}, "structure": {"cell": {"a": 10.014, "b": 4.138, "c": 9.787, "beta": 117.9}, "sites": [["Mg", "4i", 0.0051, 0, 0.176], ["Mg", "4i", 0.19, 0, 0.6118], ["Ru", "4i", 0.2772, 0, 0.1338], ["Ge", "4i", 0.3572, 0, 0.9332], ["Ge", "4i", 0.4863, 0, 0.6214]], "relaxed_in": "r²SCAN", "starting_structure": "a calculated one from the Open Quantum Materials Database"}, "ground_state": {"method": "r²SCAN", "program": "dft", "energy_above_hull_meV_per_atom": 80, "magnetic_order": "none"}, "notes_on_the_results": {"notes": ["The plasma frequency is 3.89 eV along b, 3.41 at 6° from a and 2.90 at 6° from the normal to the ab plane, with a root mean square of 3.42. On their own k-mesh, these sums have 0.41 states per eV and atom at the Fermi level.", "The resistivity times λ is 15.3 × 10⁻¹⁶ Ω m² along b, 20.5 at 9° from a and 26.7 at 9° from the normal to the ab plane, with a harmonic mean of 19.8."]}, "run_times": {"this_property": ["r²SCAN single point with band energies, 8 runs (10 atoms, 288 k-points): from 10 s (bands at 134 k-points) to 31 s (bands at 1,241 k-points) on 16 vCPUs (AMD EPYC), summing to 2.5 min.", "BoltzTraP2, band interpolation and Boltzmann transport, 4 runs (10 atoms, 5 bands): from 3 s (134 irreducible k-points) to 30 s (2,482 irreducible k-points) on 4 vCPUs (AMD EPYC), summing to 40 s.", "Together these used 43 vCPU-minutes."]}}